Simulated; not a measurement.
{"formula": "SrZnAs2O7", "space_group": "P2_1/c", "property": "Bader charges", "method": {"name": "r²SCAN, with Bader's analysis of the density", "program": "our DFT code", "known_error": "In our tests on over 100 crystals, our DFT code's and VASP's mean charges of an element differed by 0.01 e in the median, and by about 0.3 e at most, in perchlorates, where our DFT code's match a calculation with all the electrons."}, "notes": ["Sites are numbered by element in the order of the structure's list, and are given only where an element's atoms differ by 0.05 e or more.", "A Bader charge is not an oxidation state: in a salt it's usually smaller, and in an alloy it also counts how the atoms share the space.", "Our own script averages the atoms' charges, and gives any maximum of the density on a bond between two like atoms of a non-metal or metalloid to those atoms.", "The remaining notes are on the crystal's structure and ground state.", "The gap in r²SCAN is typically 20 to 30% too narrow, by our tests."], "structure": {"cell": {"a": 5.528, "b": 8.341, "c": 14.142, "beta": 111.89}, "sites": [["Sr", "4e", 0.0098, 0.17, 0.2185], ["Zn", "4e", 0.2719, 0.6437, 0.6099], ["As", "4e", 0.3417, 0.1941, 0.0142], ["As", "4e", 0.4166, 0.0233, 0.6616], ["O", "4e", 0.0979, 0.1725, 0.9009], ["O", "4e", 0.1737, 0.0463, 0.7023], ["O", "4e", 0.279, 0.0984, 0.1076], ["O", "4e", 0.3086, 0.6178, 0.7661], ["O", "4e", 0.3172, 0.1005, 0.5376], ["O", "4e", 0.3516, 0.6551, 0.4757], ["O", "4e", 0.4984, 0.1669, 0.3472]], "relaxed_in": "r²SCAN", "starting_structure": "a calculated one from the Materials Cloud three-dimensional crystals database, as copied in the data set Massive Atomic Diversity"}, "values": {"mean_charges_e": {"Sr": 1.71, "Zn": 1.4, "As": 2.82, "O": -1.25}, "charges_of_unlike_sites_e": {"O1": -1.24, "O2": -1.27, "O3": -1.27, "O4": -1.28, "O5": -1.21, "O6": -1.24, "O7": -1.26}, "mean_basin_volumes_Å3": {"Sr": 17.1, "Zn": 10.2, "As": 7.5, "O": 15.5}}, "ground_state": {"method": "r²SCAN", "program": "our DFT code", "energy_above_hull_meV_per_atom": 0, "magnetic_order": "none"}, "run_times": {"this_property": ["Our DFT code, r²SCAN single point with Bader charges (44 atoms, 60 k-points): 31 s on 16 vCPUs (AMD EPYC)."]}}